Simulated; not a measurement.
{"formula": "CsTa3O6(SeO3)2", "space_group": "P-3m1", "property": "relaxed structure and ground state", "method": {"name": "MS2", "program": "VASP 6.6.1", "in_general": "The crystal is relaxed with density functional theory in VASP, a plane-wave PAW code, using MS2, a meta-GGA functional, with spin. DFT starts from a learned potential's guess (PET-MAD or PET-OMat) where that lies near the starting structure, and from the starting structure too where the guess goes far. A few collinear magnetic orders are tried wherever a moment survives, and the relaxation keeps the starting symmetry unless such an order lowers it. All this is at 0 K, for perfectly ordered crystals, without zero-point energy, spin–orbit coupling, a Hubbard U or long-range dispersion forces. VASP gives the energies, forces and stresses, and our own optimiser moves the atoms and the cell, with the stress corrected for the finite cutoff. In our tests, runs on one structure settled in states up to 0.17 eV per atom apart, and volumes were up to 8% too small."}, "structure": {"cell": {"a": 5.539, "c": 10.774}, "sites": [["Cs", "1a", 0, 0, 0], ["Ta", "1b", 0, 0, 0.5], ["Ta", "2d", "1/3", "2/3", 0.303], ["Se", "2d", "1/3", "2/3", 0.7474], ["O", "6i", 0.1657, 0.8343, 0.3927], ["O", "6i", 0.4931, 0.5069, 0.8211]], "relaxed_in": "MS2", "starting_structure": "a measured one from the Crystallography Open Database", "before_relaxation": {"space_group": "P-3m1", "cell": {"a": 5.515, "c": 10.571}, "sites": [["Cs", "1a", 0, 0, 0], ["Ta", "1b", 0, 0, 0.5], ["Ta", "2d", "1/3", "2/3", 0.3004], ["Se", "2d", "1/3", "2/3", 0.7527], ["O", "6i", 0.166, 0.834, 0.3913], ["O", "6i", 0.4934, 0.5066, 0.8253]]}}, "values": {"volume_Å3_per_atom": 15.9, "density_g_per_cm3": 5.95, "formation_energy_eV_per_atom": -2.177, "band_gap_eV": 2.89, "least_direct_gap_eV": 2.89, "magnetic_order": "none"}, "measured": ["Measured at an unlisted temperature: a = 5.515 Å and c = 10.571 Å (Cao et al., Inorganic Chemistry, 2015; COD 4343180). The relaxed volume is 2.8% larger. In the measured cell, the relaxed fractional coordinates put every atom within 0.06 Å of its measured place."], "notes_on_the_results": {"notes": ["Relaxed CsTa₃O₆(SeO₃)₂: space group P-3m1, 18 atoms in the primitive cell, 15.90 Å³ per atom, 5.95 g/cm³", "Neighbours: Cs has 12 O at 3.37 Å. Ta1 has 6 O at 1.97 Å [TaO₆ octahedron]. Ta2 has 6 O (3 at 1.88 and 3 at 2.14 Å) [TaO₆ octahedron, uneven bonds, angles 85 to 96°]. Se has 3 O at 1.73 Å [SeO₃ trigonal pyramid]. O1 has 2 Ta at 1.88 and 1.97 Å (175° apart). O2 has 1 Se at 1.73 Å, 1 Ta at 2.14 Å (Se–O–Ta 114°) and 2 Cs at 3.37 Å. The shortest Ta–Ta distance is 3.84 Å.", "Formation energy: −2.177 eV per atom, from bcc Cs (space group Im-3m), bcc Ta (space group Im-3m), trigonal Se (space group P3_121) and O₂ molecules.", "Magnetism: no moments survive from a start with parallel spins.", "Band gap (MS2): 2.89 eV, direct, at Γ."]}, "run_times": {"this_calculation": ["VASP, MS2 single point, 2 runs (18 atoms): 5.0 min (72 k-points) and 11 min (36 k-points, spin-polarised, light settings) on 4 vCPUs.", "The learned potential PET-OMat, finite-difference Hessian to precondition DFT's relaxation (18 atoms): 11 s on 4 vCPUs (Intel Xeon).", "VASP, MS2 relaxation (18 atoms, 36 k-points, 3 steps): 3.3 min on 16 vCPUs (Intel Xeon).", "VASP, MS2 single point with band energies (18 atoms, 36 k-points, bands at 54 k-points): 19 min on 4 vCPUs (AMD EPYC).", "Together these used 3.2 vCPU-hours."]}}